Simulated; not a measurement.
{"formula": "Si5O(PO4)6", "space_group": "R-3", "property": "point defect", "of": {"defect": "Ti on Si's site", "site": ["Si", "6c", 0, 0, 0.1799]}, "method": {"name": "r²SCAN supercell at one k-point, searched from several starting structures in PBEsol, corrected for its size, and set against HSE06's band edges", "program": "VASP 6.6.1, with our DFT code for the band edges and the permittivity, and pydefect 0.10.1 for the correction", "known_error": "Twenty-nine levels of Ti to Cu, nearly all in tetrahedral semiconductors, were 0.2 eV from measured ones on average, but both in gaps of over 3.5 eV were 0.8 too high; formation energies were 0.5 eV off for Schottky and Frenkel pairs, nearly all in halides, and a like calculation of neutral oxygen vacancies was 0.8 eV off."}, "notes": ["Each charge's spin was chosen at a k-point that splits degenerate levels, and in PBEsol unless another came close there, so a higher one may be the true one. An electron that might trap itself beside it wasn't sought. Only the nearest neighbours are listed, so longer bonds may be left out.", "The remaining notes are on the crystal's structure and ground state.", "The gap in r²SCAN is typically 20 to 30% too narrow, by our tests."], "caution": "Some of these results are doubtful; see the notes after them.", "values": {"stable_charges": null, "transition_levels": null, "formation_energy_with_fermi_level_at_valence_band_top_eV": null, "formation_energy_with_fermi_level_in_mid_gap_eV": null}, "structure": {"cell": {"a": 7.868, "c": 24.196}, "sites": [["Si", "3a", 0, 0, 0], ["Si", "6c", 0, 0, 0.1799], ["Si", "6c", 0, 0, 0.4342], ["P", "18f", 0.0191, 0.2856, 0.9075], ["O", "3b", 0, 0, 0.5], ["O", "18f", 0.0206, 0.8188, 0.4101], ["O", "18f", 0.0647, 0.2092, 0.9593], ["O", "18f", 0.0804, 0.8742, 0.7783], ["O", "18f", 0.0828, 0.87, 0.1374]], "relaxed_in": "r²SCAN", "starting_structure": "a calculated one from the Materials Project"}, "ground_state": {"method": "r²SCAN", "program": "our DFT code", "energy_above_hull_meV_per_atom": 0, "magnetic_order": "none"}, "notes_on_the_results": {"notes": ["Charges from +2 to −2 were calculated, in a supercell of 108 atoms whose images lie 9.3 Å apart. There, at one mean-value k-point, away from Γ, VASP relaxed 19 defect structures with PBEsol, and then, with r²SCAN, the best at each charge that the defect held. A relaxation stops, often at its first step in the second functional, once it is predicted to gain under 4 meV more in the first or 8 meV in the second, and that gain is counted. One that runs out of steps may have up to 50 meV left. The size correction (after Kumagai and Oba) uses a static permittivity of 5.0 to 5.4 by axis. Of three sites it is on the one that is lowest at a charge of 0, by 0.12 and 0.27 eV in PBEsol. Its other charges were started only there, and on another site its levels may differ.", "The band edges are HSE06's, by our DFT code, 7.8 eV apart. Aligned by the mean electrostatic potential, HSE06's valence-band top lies 0.90 eV below r²SCAN's, and its conduction-band bottom 0.26 eV above r²SCAN's, whose gap is 6.69 eV with the supercell's settings. Unless it is said below, a deep level stays put while those edges move, so its depth changes by that edge's shift.", "The defect's levels aren't settled, since at a charge of −2 a run didn't finish or didn't settle.", "The study goes on without counting those runs of the defect, so none of the numbers below is settled. As the Fermi level rises through the gap, the defect's charge goes from +1 to 0, then −1, then −2. (+1/0) lies 0.92 eV above the valence-band top and 6.93 eV below the conduction-band bottom: its hole traps itself on a pair of O that were 2.51 Å apart. That comes from the closed shell's own orbital, counted from the band edge, which avoids the self-interaction that spreads such a carrier. This level moves with that edge, so HSE06's shift is no part of its depth. This study doesn't try the perfect crystal, which may trap a hole as deeply by itself. (0/−1) lies 5.35 eV above the valence-band top and 2.49 eV below the conduction-band bottom. (−1/−2) lies 7.83 eV above the valence-band top and 0.02 eV below the conduction-band bottom.", "At a charge of 0, it has 6 O at 1.87 to 1.97 Å, where Si had 6 O at 1.74 to 1.79 Å. At a charge of −1, with one unpaired electron and 95% of the atoms' spin on one Ti, it has 6 O at 1.93 to 2.05 Å, where Si had 6 O at 1.74 to 1.79 Å. At a charge of −2, with two unpaired electrons and 96% of the atoms' spin on one Ti, it has 6 O at 2.04 to 2.14 Å, where Si had 6 O at 1.74 to 1.79 Å. At a charge of +1 the defect has the trapped hole. It is shared by two O, which close from 2.51 to 2.32 Å and hold 51% and 36% of its orbital.", "Formation energy, not settled: 0.65 eV with the Fermi level in mid-gap (−0.27 eV at the valence-band top and −1.86 eV at the conduction-band bottom), under the conditions of growth that favour the defect most, with chemical potentials, counted from the elements at 0 K, of −4.33 eV for Ti and −2.61 eV for Si, in equilibrium with solid SiO₂ from the Materials Project and solid TiP₂O₇ (structure by analogy). Where the energy is below zero, the defect would form until it had moved the Fermi level.", "At a charge of −1 the defect can capture a hole from the valence-band top, which frees 5.35 eV. Its luminescence isn't settled, since its levels aren't, so these numbers are only for information. The atoms then move, by 1.8 amu^½ Å in mass-weighted distance, and give 1.11 eV to phonons, so the emission peaks at 4.24 eV. Of that relaxation, 0.38 eV is the correction for the cell's size, mostly for the ions' polarisation beyond it. The motion and its forces are only those within the cell. By the forces that set off that motion, the phonons' mean energy is 111 meV, and so the Huang–Rhys factor is 10.0. That makes the band 0.83 eV wide at half its height in the cold, and 0.84 eV at 300 K. The two states' parabolas cross 4.0 eV up, which is the classical barrier to capture without light. Any error in HSE06's gap passes into these energies.", "At a charge of −2 at least one starting structure didn't settle, or rearranged the whole cell, and is left out. Where Ti has a partly filled d or f shell, its levels are less sure, since r²SCAN misplaces such a shell. That near the conduction-band bottom, and at so high a charge, (−1/−2) may not lie in the gap at all, given the error of the correction for the cell's size."]}, "run_times": {"this_property": ["Our DFT code, r²SCAN single point (36 atoms, 25 k-points): 10 s on 4 vCPUs (AMD EPYC).", "Our DFT code, HSE06 single point with band energies (36 atoms, 16 k-points, bands at 1 k-point): 66 s on 16 vCPUs (AMD EPYC).", "Our DFT code, r²SCAN single point with band energies (36 atoms, 4×4×4 k-mesh, bands at 4 k-points): 8 s on 16 vCPUs (AMD EPYC).", "Our DFT code, r²SCAN DFPT Γ-point phonons, permittivity and Born charges with their ground state (36 atoms, 25 k-points, further k-points of its own for the field's response): 82 s on 16 vCPUs (AMD EPYC).", "pydefect, finite-size charge corrections, 20 runs: 2 to 6 s each on 4 vCPUs (AMD EPYC), summing to 62 s.", "Its runs, timed or not, include those on the perfect crystal, and any on an element, but not those behind its hull of competing phases."]}}